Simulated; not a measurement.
{"formula": "Ru2ZnSi2", "space_group": "P4/mbm", "property": "orbital make-up of the electronic states", "method": {"name": "r²SCAN, with Löwdin's projections of the states", "program": "our DFT code", "known_error": "In our tests on 61 crystals, our DFT code and VASP agreed within 0.05 eV on a centre and 1 point on a share nine times in ten, but another choice of orbitals often changes a share by 10 to 60% of itself, and typically moves a centre by 0.1 eV, or by 0.3 for an early metal's d and 0.7 for a metal's p."}, "notes": ["Our DFT code projects the states on free atoms' orbitals, made orthogonal by Löwdin's method, and our own script averages over energy, so counts and shares are approximate.", "A shell's centre is the mean energy of the middle 80% of its filled states, over all its element's atoms, and its marks are the means around their 10% and 90% points. Its count includes its share of the bonds, so a formally empty shell has one too.", "In our tests against measurement (in arXiv:1505.05245 and arXiv:2007.11150), r²SCAN put the d states of Zn and Cd 1.6 to 3.2 eV too high.", "Energies are from the Fermi level, and states are counted down to −12 eV, or −17 for Zn 3d and Si 3p. A shell may have gaps between its marks, so its centre is a mean and needn't be a level. Weight in a distant band can pull a mark far out, and the centre too.", "Densities of states are of both spins, and are converged to about 5%, except beside narrow peaks and in dips. Those at the Fermi level are averaged over about 0.1 eV, so beside a steep edge they take in its tail.", "The rest of the states lies in shells that aren't named, such as most elements' outer s, or in no orbital, as between the atoms. Most metals' empty p shells aren't projected on, so their neighbours' counts and shares take in part of that weight."], "structure": {"cell": {"a": 6.855, "c": 2.882}, "sites": [["Ru", "4g", 0.1514, 0.6514, 0], ["Zn", "2a", 0, 0, 0], ["Si", "4h", 0.3566, 0.8566, 0.5]], "relaxed_in": "r²SCAN", "starting_structure": "a calculated one from the Alexandria database"}, "values": {"filled_shells": {"Ru 4d": {"electrons_per_atom": 7.7, "centre_eV": -3.1, "lower_mark_eV": -6.5, "upper_mark_eV": -1.0}, "Zn 3d": {"electrons_per_atom": 10.0, "centre_eV": -7.84, "lower_mark_eV": -8.1, "upper_mark_eV": -7.3}, "Si 3p": {"electrons_per_atom": 2.8, "centre_eV": -4.75, "lower_mark_eV": -8.5, "upper_mark_eV": -1.7}}, "states_at_the_fermi_level_per_eV_per_atom": 0.36, "mean_states_per_eV_per_atom_in_ranges_from_the_fermi_level": {"−1.5 to 0 eV": 0.52, "−0.3 to 0 eV": 0.4, "0 to 0.3 eV": 0.31, "0 to 1.5 eV": 0.3}, "shares_at_the_fermi_level_percent": {"Ru 4d": 67, "Si 3p": 16, "Zn 3d": 1, "the rest": 16}, "states_at_the_fermi_level_per_eV_per_atom_of_its_element": {"Ru 4d": 0.6, "Zn 3d": 0.012, "Si 3p": 0.15}}, "ground_state": {"method": "r²SCAN", "program": "our DFT code", "energy_above_hull_meV_per_atom": 109, "magnetic_order": "none"}, "notes_on_the_results": {"notes": ["Within 1.5 eV of the Fermi level the density of states, per eV and atom and averaged over about 0.1 eV, is highest (0.87) at −1.20 eV. It stays above half of that from −1.83 to −0.88 eV, which reaches beyond those 1.5 eV. Within 1.5 eV of the Fermi level it is lowest (0.21) at +0.85 eV."]}, "run_times": {"this_property": ["Our DFT code, r²SCAN single point with density of states (10 atoms, 300 k-points, 2,300-point k-mesh for the density of states): 30 s on 16 vCPUs (Intel Xeon)."]}}